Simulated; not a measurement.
{"formula": "La3Ag4Sn2", "space_group": "C2/m", "property": "orbital make-up of the electronic states", "method": {"name": "r²SCAN, with Löwdin's projections of the states", "program": "our DFT code", "known_error": "In our tests on 61 crystals, our DFT code and VASP agreed within 0.05 eV on a centre and 1 point on a share nine times in ten, but another choice of orbitals often changes a share by 10 to 60% of itself, and typically moves a centre by 0.1 eV, or by 0.3 for an early metal's d and 0.7 for a metal's p."}, "notes": ["Our DFT code projects the states on free atoms' orbitals, made orthogonal by Löwdin's method, and our own script averages over energy, so counts and shares are approximate.", "A shell's centre is the mean energy of the middle 80% of its filled states, over all its element's atoms, and its marks are the means around their 10% and 90% points. Its count includes its share of the bonds, so a formally empty shell has one too.", "Energies are from the Fermi level, and states are counted down to −12 eV, or −17 for La 5d, Sn 5s and Sn 5p. A shell may have gaps between its marks, so its centre is a mean and needn't be a level. Weight in a distant band can pull a mark far out, and the centre too.", "Densities of states are of both spins, and are converged to about 5%, except beside narrow peaks and in dips. Those at the Fermi level are averaged over about 0.1 eV, so beside a steep edge they take in its tail.", "The rest of the states lies in shells that aren't named, such as most elements' outer s, or in no orbital, as between the atoms. Most metals' empty p shells aren't projected on, so their neighbours' counts and shares take in part of that weight.", "The d shell of La is wide enough to take in part of the neighbours' states, so its weight in the filled states and at the Fermi level can be too high.", "The f shell of La is empty in the free atom, so its count is mixed in from other states, and its weight in the filled states and at the Fermi level depends much on the projection.", "These states are calculated without spin–orbit coupling, which would split Sn 5p."], "structure": {"cell": {"a": 11.525, "b": 4.763, "c": 9.339, "beta": 111.88}, "sites": [["La", "2a", 0, 0, 0], ["La", "4i", 0.3389, 0, 0.3291], ["Ag", "4i", 0.0675, 0, 0.4046], ["Ag", "4i", 0.2845, 0, 0.9533], ["Sn", "4i", 0.3854, 0, 0.7209]], "relaxed_in": "r²SCAN", "starting_structure": "a calculated one from the Alexandria database"}, "values": {"filled_shells": {"La 5d": {"electrons_per_atom": 2.1, "centre_eV": -2.08, "lower_mark_eV": -5.9, "upper_mark_eV": -0.4}, "La 4f": {"electrons_per_atom": 0.2, "centre_eV": -1.4, "lower_mark_eV": -4.9, "upper_mark_eV": -0.2}, "Ag 4d": {"electrons_per_atom": 9.8, "centre_eV": -4.91, "lower_mark_eV": -5.6, "upper_mark_eV": -4.2}, "Sn 5s": {"electrons_per_atom": 1.4, "centre_eV": -7.31, "lower_mark_eV": -8.0, "upper_mark_eV": -3.3}, "Sn 5p": {"electrons_per_atom": 3.2, "centre_eV": -1.79, "lower_mark_eV": -4.6, "upper_mark_eV": -0.4}}, "states_at_the_fermi_level_per_eV_per_atom": 0.28, "mean_states_per_eV_per_atom_in_ranges_from_the_fermi_level": {"−1.5 to 0 eV": 0.66, "−0.3 to 0 eV": 0.41, "0 to 0.3 eV": 0.27, "0 to 1.5 eV": 0.64}, "shares_at_the_fermi_level_percent": {"La 5d": 50, "Sn 5p": 20, "La 4f": 7, "Ag 4d": 4, "Sn 5s": 1, "the rest": 19}, "states_at_the_fermi_level_per_eV_per_atom_of_its_element": {"La 5d": 0.42, "La 4f": 0.058, "Ag 4d": 0.023, "Sn 5s": 0.008, "Sn 5p": 0.24}}, "ground_state": {"method": "r²SCAN", "program": "our DFT code", "energy_above_hull_meV_per_atom": 32, "magnetic_order": "none"}, "notes_on_the_results": {"notes": ["Within 1.5 eV of the Fermi level the density of states, per eV and atom and averaged over about 0.1 eV, is highest (1.09) at the upper end of that range. Within 1.5 eV of the Fermi level it is lowest (0.24) at +0.10 eV."]}, "run_times": {"this_property": ["Our DFT code, r²SCAN single point with density of states (9 atoms, 9×9×9 k-mesh, 16×16×16 k-mesh for the density of states): 1.8 min on 16 vCPUs (AMD EPYC)."]}}